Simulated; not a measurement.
{"material": "amorphous Si₀.₇Hf₀.₃O₂ on InSb", "family": "amorphous insulators on silicon, germanium and other cubic channels", "design": {"channel": "InSb", "host": "Si", "guest": "Hf", "share": 0.3, "nitrogen": 0}, "what": "one cell of amorphous Si₀.₇Hf₀.₃O₂", "formula": "Hf11O74Si26", "method": "Quenched from the melt with the learned potential PET-MAD, which also gave the vibrations, and relaxed with its cell in r²SCAN (our DFT code). The gap with vibrations is from one snapshot, so its difference from the gap at rest is noisy. A gap is at Γ. It passes over one filled level for every 20 anions, and up to as many empty ones that are spread over fewer than ten atoms. The optical permittivity is from r²SCAN in VASP.", "check_against_measurements": {"summary": "This method failed its check, against internal photoemission from one group on 12 channels and photoemission from seven groups on silicon. Between channels, a change in the insulator's conduction edge over the channel's valence edge was 0.68 eV off (root mean square), where 0.5 was allowed and predicting no change gives 0.70. A change of insulator was 0.69 eV off for electrons, against 0.64, and 0.87 for holes, against 0.92. Without silica, both were about twice as far off as predicting no change. Against internal photoemission, the conduction edges of insulators other than silica lay 0.5 eV too low on silicon, on average, and 0.5 eV too high on germanium. Barriers for holes were 0.7 eV too high on average, and Al₂O₃'s and HfO₂'s on silicon 0.9 to 2.3 eV too high. Nine of the alloy channels weren't compared, SiGe among them. The channel's gap, which the barrier for electrons subtracts, is unchecked, as are the density, the permittivity and the bonds.", "properties": {}}, "caveats": ["By our own rule, a cell is partly crystallised if its cations' strongest Bragg peak is over half a perfect crystal's. Glassy ones have 0.15 to 0.4 of it, and some lie between.", "The hybrid's gaps of these glasses can miss those of real films by about 2 eV either way. Silica's is 9.9 eV against a measured 8.9 (Afanas'ev and Stesmans, 2000)."], "quench_ps": 13.8, "partly_crystallised": false, "density_g_cm3": 3.359, "optical_permittivity_zz": 2.321, "gap_ev": {"r2scan": 5.598, "hse06": 6.633, "dielectric_dependent_pbe0": 9.173, "dielectric_dependent_pbe0_with_vibrations": 8.801}, "cations": {"Hf": {"anions_around": 4.727, "median_bond_angstrom": 1.95}, "Si": {"anions_around": 4.0, "median_bond_angstrom": 1.623}}, "largest_force_left_ev_angstrom": 0.051, "structure_from_learned_potential": {"lattice_angstrom": [[12.277, 0.0, 0.0], [0.0, 12.277, 0.0], [0.0, 0.0, 12.277]], "sites_fractional": [["O", 0.7848, 0.1081, 0.2264], ["O", 0.2598, 0.3273, 0.5001], ["O", 0.6154, 0.0623, 0.4188], ["O", 0.311, 0.618, 0.6013], ["Si", 0.8871, 0.0733, 0.3065], ["Si", 0.4821, 0.0628, 0.4248], ["Hf", 0.8155, 0.7989, 0.3412], ["Si", 0.6993, 0.7113, 0.1468], ["O", 0.4391, 0.0601, 0.2986], ["O", 0.4216, 0.7316, 0.8119], ["O", 0.7066, 0.8449, 0.1648], ["Si", 0.307, 0.9486, 0.5345], ["O", 0.6711, 0.8363, 0.6913], ["O", 0.788, 0.8955, 0.9399], ["O", 0.0672, 0.2216, 0.4708], ["Si", 0.9637, 0.3801, 0.6635], ["Hf", 0.3022, 0.4291, 0.3824], ["O", 0.9424, 0.7636, 0.9919], ["O", 0.2575, 0.3169, 0.0999], ["Hf", 0.281, 0.1273, 0.738], ["O", 0.9987, 0.1637, 0.9123], ["Si", 0.8666, 0.658, 0.9676], ["O", 0.4481, 0.1728, 0.4879], ["Si", 0.8008, 0.5596, 0.7458], ["O", 0.4244, 0.2346, 0.7002], ["O", 0.7105, 0.4841, 0.808], ["Si", 0.3248, 0.2684, 0.2015], ["O", 0.5747, 0.663, 0.1528], ["O", 0.153, 0.5292, 0.051], ["O", 0.997, 0.4656, 0.1858], ["O", 0.0814, 0.393, 0.602], ["O", 0.7445, 0.6179, 0.6436], ["O", 0.7596, 0.0624, 0.772], ["Si", 0.0291, 0.4555, 0.3124], ["O", 0.143, 0.7234, 0.3407], ["O", 0.0193, 0.3655, 0.9933], ["O", 0.7442, 0.2784, 0.8359], ["O", 0.5118, 0.6564, 0.5383], ["O", 0.9864, 0.3229, 0.7788], ["Si", 0.0811, 0.0613, 0.9336], ["Si", 0.7124, 0.1525, 0.8561], ["Si", 0.4072, 0.5837, 0.5163], ["O", 0.894, 0.9548, 0.1049], ["O", 0.9446, 0.7544, 0.422], ["O", 0.7759, 0.6719, 0.2464], ["O", 0.5364, 0.9177, 0.869], ["O", 0.8579, 0.1729, 0.4049], ["O", 0.2363, 0.6571, 0.906], ["Si", 0.4527, 0.7037, 0.1209], ["O", 0.1498, 0.0923, 0.0442], ["Si", 0.6547, 0.3672, 0.7919], ["Si", 0.2243, 0.7182, 0.5976], ["O", 0.5697, 0.0289, 0.1243], ["O", 0.3956, 0.7658, 0.2219], ["O", 0.1813, 0.0633, 0.8458], ["O", 0.8425, 0.6458, 0.8371], ["O", 0.4745, 0.7879, 0.0211], ["Si", 0.052, 0.6803, 0.4246], ["Hf", 0.6871, 0.9266, 0.816], ["O", 0.5387, 0.3444, 0.8594], ["Si", 0.0303, 0.4797, 0.0591], ["Si", 0.9139, 0.8919, 0.9924], ["Hf", 0.6821, 0.1909, 0.3565], ["O", 0.2458, 0.2015, 0.2816], ["O", 0.6199, 0.3448, 0.668], ["O", 0.2743, 0.8205, 0.5296], ["Si", 0.4446, 0.8318, 0.9017], ["O", 0.8961, 0.307, 0.5724], ["O", 0.3483, 0.5836, 0.3975], ["O", 0.9483, 0.3615, 0.3627], ["Si", 0.4845, 0.2295, 0.8193], ["Hf", 0.2596, 0.198, 0.9946], ["O", 0.0112, 0.0965, 0.2811], ["O", 0.3906, 0.3564, 0.2714], ["Hf", 0.7317, 0.0005, 0.1013], ["O", 0.3632, 0.6111, 0.0782], ["O", 0.3984, 0.1766, 0.1292], ["O", 0.5801, 0.21, 0.237], ["Si", 0.9425, 0.2678, 0.4541], ["Hf", 0.6491, 0.7258, 0.5806], ["O", 0.9005, 0.4905, 0.6924], ["Hf", 0.2393, 0.7962, 0.2387], ["Si", 0.2876, 0.7499, 0.8288], ["Si", 0.044, 0.2868, 0.8907], ["O", 0.0094, 0.5605, 0.3885], ["O", 0.2072, 0.95, 0.2398], ["O", 0.5812, 0.1413, 0.8251], ["O", 0.7049, 0.7886, 0.4498], ["Hf", 0.5089, 0.3082, 0.5569], ["O", 0.8591, 0.9551, 0.3488], ["O", 0.7511, 0.6703, 0.0309], ["Si", 0.1503, 0.2879, 0.5563], ["O", 0.1772, 0.28, 0.8827], ["O", 0.1575, 0.4292, 0.3197], ["O", 0.3132, 0.8654, 0.8958], ["O", 0.1096, 0.68, 0.5453], ["Hf", 0.1646, 0.0739, 0.3249], ["O", 0.2112, 0.7582, 0.7229], ["O", 0.6306, 0.3043, 0.4508], ["O", 0.0117, 0.9507, 0.9255], ["O", 0.4291, 0.9565, 0.4822], ["Si", 0.501, 0.1135, 0.1932], ["O", 0.9382, 0.5557, 0.005], ["O", 0.3808, 0.175, 0.884], ["Si", 0.2365, 0.6304, 0.0355], ["O", 0.3143, 0.9967, 0.657], ["O", 0.4345, 0.4508, 0.522], ["O", 0.1762, 0.2036, 0.6519], ["O", 0.7288, 0.1069, 0.9777], ["O", 0.1905, 0.7345, 0.1021], ["O", 0.2192, 0.0185, 0.4654]]}, "structure_after_r2scan": {"lattice_angstrom": [[12.183, -0.495, -0.285], [-0.495, 12.412, -0.26], [-0.285, -0.26, 12.708]], "sites_fractional": [["O", 0.7754, 0.0972, 0.2458], ["O", 0.2627, 0.3476, 0.5202], ["O", 0.6083, 0.0793, 0.4283], ["O", 0.3317, 0.6237, 0.5849], ["Si", 0.8738, 0.0669, 0.3279], ["Si", 0.474, 0.0766, 0.4312], ["Hf", 0.8472, 0.7933, 0.353], ["Si", 0.6873, 0.7268, 0.1227], ["O", 0.4294, 0.0714, 0.3071], ["O", 0.4043, 0.6905, 0.8055], ["O", 0.6724, 0.8524, 0.1015], ["Si", 0.2998, 0.9518, 0.5336], ["O", 0.7078, 0.8456, 0.6635], ["O", 0.814, 0.8779, 0.8951], ["O", 0.0664, 0.24, 0.4854], ["Si", 0.968, 0.3866, 0.6717], ["Hf", 0.3069, 0.427, 0.3951], ["O", 0.9395, 0.7796, 0.0249], ["O", 0.263, 0.3292, 0.1242], ["Hf", 0.2753, 0.1341, 0.7379], ["O", 0.9842, 0.1633, 0.909], ["Si", 0.8748, 0.6632, 0.9928], ["O", 0.4442, 0.1846, 0.4949], ["Si", 0.8267, 0.5553, 0.7744], ["O", 0.4234, 0.242, 0.7055], ["O", 0.7461, 0.4699, 0.8337], ["Si", 0.3189, 0.2623, 0.2162], ["O", 0.5649, 0.6635, 0.1313], ["O", 0.1401, 0.5155, 0.0408], ["O", 0.0042, 0.4268, 0.1782], ["O", 0.0925, 0.4018, 0.6296], ["O", 0.7544, 0.6134, 0.6888], ["O", 0.7182, 0.0682, 0.7658], ["Si", 0.0317, 0.4455, 0.3031], ["O", 0.1875, 0.7, 0.3165], ["O", 0.971, 0.3752, 0.9754], ["O", 0.7347, 0.2649, 0.8644], ["O", 0.5426, 0.6634, 0.5437], ["O", 0.9682, 0.3105, 0.7714], ["Si", 0.0762, 0.0753, 0.929], ["Si", 0.6811, 0.1413, 0.8636], ["Si", 0.4344, 0.5849, 0.5192], ["O", 0.8703, 0.9716, 0.0857], ["O", 0.0029, 0.7717, 0.3754], ["O", 0.7644, 0.7251, 0.2303], ["O", 0.544, 0.8766, 0.8338], ["O", 0.8585, 0.1736, 0.4175], ["O", 0.21, 0.6412, 0.8921], ["Si", 0.4464, 0.7054, 0.0958], ["O", 0.1511, 0.1203, 0.0344], ["Si", 0.6698, 0.3605, 0.8106], ["Si", 0.2351, 0.706, 0.5818], ["O", 0.5548, 0.0414, 0.1372], ["O", 0.3978, 0.7768, 0.1897], ["O", 0.1666, 0.0813, 0.838], ["O", 0.8805, 0.6386, 0.8664], ["O", 0.4697, 0.7808, 0.9973], ["Si", 0.0831, 0.6747, 0.3872], ["Hf", 0.6973, 0.9166, 0.7991], ["O", 0.548, 0.3584, 0.8648], ["Si", 0.0135, 0.4724, 0.0608], ["Si", 0.9095, 0.899, 0.9891], ["Hf", 0.6848, 0.204, 0.3728], ["O", 0.2296, 0.1911, 0.2792], ["O", 0.6368, 0.3359, 0.6874], ["O", 0.2759, 0.8226, 0.5395], ["Si", 0.4432, 0.804, 0.8763], ["O", 0.8975, 0.3282, 0.5677], ["O", 0.3836, 0.5724, 0.3988], ["O", 0.9482, 0.3604, 0.3641], ["Si", 0.4756, 0.2477, 0.8265], ["Hf", 0.25, 0.2399, 0.9954], ["O", 0.0002, 0.0764, 0.302], ["O", 0.3899, 0.342, 0.3005], ["Hf", 0.7117, 0.0078, 0.1064], ["O", 0.3495, 0.6092, 0.0568], ["O", 0.3932, 0.1831, 0.1442], ["O", 0.5836, 0.219, 0.2543], ["Si", 0.9454, 0.279, 0.4602], ["Hf", 0.6942, 0.7082, 0.5892], ["O", 0.9201, 0.4977, 0.7096], ["Hf", 0.2428, 0.7953, 0.2103], ["Si", 0.2738, 0.7193, 0.8122], ["Si", 0.0158, 0.2909, 0.8893], ["O", 0.008, 0.5659, 0.3449], ["O", 0.1938, 0.9403, 0.2256], ["O", 0.5479, 0.1472, 0.8472], ["O", 0.7825, 0.7243, 0.4685], ["Hf", 0.5201, 0.3159, 0.5716], ["O", 0.8385, 0.9505, 0.372], ["O", 0.7484, 0.6659, 0.028], ["Si", 0.1545, 0.3036, 0.5743], ["O", 0.15, 0.3095, 0.9025], ["O", 0.159, 0.4298, 0.332], ["O", 0.3152, 0.8422, 0.8632], ["O", 0.1286, 0.659, 0.5078], ["Hf", 0.1585, 0.055, 0.3197], ["O", 0.2011, 0.718, 0.7034], ["O", 0.639, 0.3118, 0.47], ["O", 0.0187, 0.9566, 0.9388], ["O", 0.4209, 0.9701, 0.4848], ["Si", 0.4931, 0.1239, 0.2067], ["O", 0.9344, 0.5699, 0.0528], ["O", 0.3613, 0.2158, 0.8845], ["Si", 0.2206, 0.6211, 0.0176], ["O", 0.301, 0.0095, 0.6501], ["O", 0.457, 0.4569, 0.5397], ["O", 0.1793, 0.2161, 0.6591], ["O", 0.7034, 0.0739, 0.967], ["O", 0.1803, 0.7254, 0.081], ["O", 0.2108, 0.0039, 0.4559]]}, "run_times": ["r²SCAN and HSE06 on the channel's crystal in our DFT code (8 atoms): 59 s on 16 vCPUs (AMD EPYC).", "melt, quench and vibrations of the glass with PET-MAD, 6 runs (111 atoms): 2,100 to 2,562 s each on 4 vCPUs (AMD EPYC).", "r²SCAN relaxation of the glass in our DFT code, 6 runs (111 atoms): 136 to 384 s each on 16 vCPUs (AMD EPYC, Intel Xeon).", "levels of the glass in our DFT code, once with HSE06 and twice with dielectric-dependent PBE0, 6 runs (111 atoms): 381 to 595 s each on 16 vCPUs (AMD EPYC, Intel Xeon).", "melt and quench of the insulator on the channel with PET-MAD, 10 runs (292 atoms): 833 to 1,866 s each on 16 vCPUs (AMD EPYC, Intel Xeon).", "r²SCAN relaxation of the stack in our DFT code, 10 runs (292 atoms): 406 to 2,003 s each on 16 vCPUs (AMD EPYC, Intel Xeon)."]}